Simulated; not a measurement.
{"formula": "CrB4", "space_group": "Immm", "property": "core-level shift in X-ray photoemission", "of": {"line": "Cr 2p", "reference": "chromium, in space group 229"}, "method": {"name": "r²SCAN without spin–orbit coupling, with a core electron lifted to the Fermi level on one atom in a supercell of 80 atoms, and the valence electrons relaxed (ΔSCF). Our own script subtracts the reference crystal's result", "program": "VASP 6.6.1", "known_error": "In our tests on 43 lines of metals it missed the measured shifts by 0.3 eV on average, and Pd's and Pt's in intermetallics were about 0.6 too high."}, "notes": ["A positive shift is a higher binding energy than the reference's. The initial-state part is from the level's depth in the ground state, and the screening part is positive where the hole is screened less well than in the reference. Satellites, vibrations and surfaces are left out.", "The level's depth is from the crystal's own cell, and the screening part from two runs of the supercell with the same settings, with the hole and without. There the hole's atom is a species of its own, and the others may have softer PAW files.", "The reference was calculated at its measured structure.", "The remaining notes are on the crystal's structure and ground state.", "A real form can lie above another if it is made at high pressure or temperature. DFT can also misrank two forms, as r²SCAN puts rutile above anatase, and hcp Co above bcc.", "r²SCAN puts the magnetic metals Cr, Fe and Co too low in energy beside many of their compounds, so one that has been made can seem unstable, most of all where that element is among its competing phases."], "caution": "The crystal's structure or ground state is in some doubt; see the notes after the results.", "structure": {"cell": {"a": 2.85, "b": 4.731, "c": 5.46}, "sites": [["Cr", "2a", 0, 0, 0], ["B", "8l", 0, 0.1961, 0.3422]], "relaxed_in": "r²SCAN", "starting_structure": "a calculated one from the Materials Project"}, "values": {"binding_energy_from_the_fermi_level_eV": 574.15, "binding_energy_shift_eV": -0.11, "initial_state_part_eV": -0.31, "screening_part_eV": 0.2, "counted_from": "the Fermi level", "reference_counted_from": "the Fermi level"}, "ground_state": {"method": "r²SCAN", "program": "our DFT code", "energy_above_hull_meV_per_atom": 9, "magnetic_order": "none"}, "notes_on_the_results": {"notes": ["The remaining notes are on the crystal's structure and ground state.", "The crystal lies 9 meV per atom above another structure of this formula, one from the Materials Project in space group Pnnm."]}, "run_times": {"this_property": ["VASP, r²SCAN ground state with its core levels, 2 runs: 15 s (1 atom, 26×26×26 k-mesh) and 35 s (5 atoms, 2,592 k-points) on 16 vCPUs (Intel Xeon).", "VASP, r²SCAN ΔSCF core-level binding energy from a ground state and a core-hole run, 2 runs: 8.5 min (32 atoms, 4×4×4 k-mesh) and 13 min (80 atoms, 45 k-points) on 16 vCPUs.", "Together these used 6.0 vCPU-hours.", "Its runs, timed or not, include those on its reference."]}}